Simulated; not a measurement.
{"formula": "Cs2GeF6", "space_group": "Fm-3m", "property": "dielectric response", "method": {"name": "r²SCAN perturbation theory, at 0 K", "program": "our DFT code", "known_error": "In our tests against measurements, in r²SCAN, electronic permittivities of main-group and closed-shell compounds were typically 4% too high (65 crystals), and static ones under 20 were 4% off (85, mostly measured at room temperature)."}, "notes": ["The indices and the reflectance, at normal incidence, hold well below the gap and above the vibrations, and the polarisability is by Clausius and Mossotti's relation.", "Tensors have x along a and y in the plane of a and b, and a Born tensor is that of the atom at its site's listed position, with a row for each direction of the field.", "The listed frequencies are harmonic, at Γ and transverse, with each degenerate set given once. Stability away from Γ wasn't calculated.", "The remaining notes are on the crystal's structure and ground state.", "The gap of a halide in r²SCAN is typically 25 to 35% too narrow, by our tests."], "structure": {"cell": {"a": 8.977}, "sites": [["Cs", "8c", 0.25, 0.25, 0.25], ["Ge", "4a", 0, 0, 0], ["F", "24e", 0.2013, 0, 0]], "relaxed_in": "r²SCAN", "starting_structure": "a measured one from the Crystallography Open Database"}, "values": {"static_permittivity": 5.02, "electronic_permittivity": 2.02, "ionic_permittivity": 3.0, "refractive_index": 1.42, "principal_refractive_indices": [1.42, 1.42, 1.42], "birefringence": 0.0, "reflectance_below_the_gap": 0.03, "electronic_polarisability_Å3_per_formula_unit": 10.9, "static_permittivity_tensor": [[5.02, 0, 0], [0, 5.02, 0], [0, 0, 5.02]], "electronic_permittivity_tensor": [[2.02, 0, 0], [0, 2.02, 0], [0, 0, 2.02]], "born_charges_e": [{"site": "Cs", "mean": 1.31}, {"site": "Ge", "mean": 3.27}, {"site": "F", "mean": -0.98, "tensor": [[-1.19, 0, 0], [0, -0.88, 0], [0, 0, -0.88]]}], "infrared_active_frequencies_cm-1": [85, 335, 587], "permittivity_that_each_adds": [2.39, 0.41, 0.2], "other_optical_frequencies_cm-1": [64, 80, 213, 317, 468, 598], "highest_polar_longitudinal_frequency_cm-1": 618}, "measured": ["The measured highest Raman-active phonon that isn't an LO mode is 614 cm⁻¹, by Raman scattering, on a powder (Butucelba, thesis, 1971).", "A measured frequency includes anharmonicity, which a harmonic one leaves out, and a mode that the measurement doesn't see can lie higher."], "ground_state": {"method": "r²SCAN", "program": "our DFT code", "energy_above_hull_meV_per_atom": 0, "magnetic_order": "none"}, "repeats": [{"of": "the dielectric response", "report": ["VASP calculated the response to a field from finite fields, and the vibrations at Γ from displacements in r²SCAN, for the crystal as our DFT code relaxed it.", "Electronic permittivity ε∞, with the ions held: 2.01. Well below the gap and above the vibrations, the mean gives a refractive index of 1.419.", "Born charges in e, as means over directions: Cs +1.30, Ge +3.29, F −0.98 (principal values −1.20, −0.87 and −0.87).", "Static permittivity, with the ions free and the cell held: 4.94. Of the 2.93 that the ions add to the mean, 2.33 comes from the vibration at 85 cm⁻¹ (kinetic energy 41% Cs, 36% F and 23% Ge) and 0.41 from that at 334 cm⁻¹ (68% F and 32% Ge). The polar vibrations' mean frequency, weighted by what each adds and taken over inverse squares, is 95 cm⁻¹.", "Optical vibrations at Γ, without the longitudinal shift, in cm⁻¹: 65 (×3), 78 (×3), 85* (×3), 212 (×3), 317 (×3), 334* (×3), 481 (×2), 602* (×3), 606. Those marked * are infrared-active. The lowest one's kinetic energy is 100% Cs, and the highest one's 100% F. With the field that a long polar wave brings, the highest frequency in any direction is 634 cm⁻¹, and that vibration's kinetic energy is 67% F and 33% Ge.", "VASP's response to a field is on a fixed k-mesh, and unlike our DFT code's has no test of its own error. We set its finite fields up to 2.5 times as strong as those from which VASP warns of tunnelling."]}], "notes_on_the_results": {"notes": ["Of the 3.00 that the ions add to the mean permittivity, 2.39 comes from the vibration at 85 cm⁻¹ (kinetic energy 41% Cs, 36% F and 23% Ge) and 0.41 from that at 335 cm⁻¹ (68% F and 32% Ge). The polar vibrations' mean frequency, weighted by what each adds and taken over inverse squares, is 94 cm⁻¹.", "The lowest optical vibration's kinetic energy is 100% Cs, and the highest one's 100% F.", "The structure's symmetry forbids piezoelectricity."]}, "run_times": {"this_property": ["Our DFT code, r²SCAN DFPT Γ-point phonons, permittivity and Born charges with their ground state (9 atoms, 4×4×4 k-mesh, further k-points of its own for the field's response): 33 s on 4 vCPUs (AMD EPYC)."]}}